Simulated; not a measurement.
{"formula": "CaHf4N5", "space_group": "R-3m", "property": "plasma frequency and Fermi velocity", "method": {"name": "r²SCAN", "program": "The DFT code and BoltzTraP2 26.3.1", "known_error": "In our tests on 28 metals, its plasma frequencies missed the measured ones by 13% in the median and were mostly too high, most of all in the magnets Fe and FeSn, at 1.7 and 2.6 times the measured."}, "notes": ["BoltzTraP2 interpolated the bands from 1169 irreducible k-points. The sums over the Fermi surface are at 300 K, without spin–orbit coupling. The plasma frequency is Drude's, unscreened. All electrons are taken to have one mean free path λ, which isn't calculated. Correlations that make electrons heavier are left out."], "values": {"plasma_frequency_eV": 5.74, "rms_fermi_velocity_1e5_m_per_s": 8.05, "resistivity_times_mean_free_path_1e-16_ohm_m2": 12.8, "lowest_plasma_frequency_eV": 3.2, "highest_plasma_frequency_eV": 6.66, "resistivity_times_mean_free_path_along_best_axis_1e-16_ohm_m2": 9.68, "resistivity_times_mean_free_path_along_worst_axis_1e-16_ohm_m2": 36.4}, "structure": {"cell": {"a": 3.229, "c": 40.2}, "sites": [["Ca", "3a", 0, 0, 0], ["Hf", "6c", 0, 0, 0.1987], ["Hf", "6c", 0, 0, 0.4023], ["N", "3b", 0, 0, 0.5], ["N", "6c", 0, 0, 0.1019], ["N", "6c", 0, 0, 0.2934]], "relaxed_in": "r²SCAN", "starting_structure": "a calculated one, made by putting other elements into a structure from the Materials Project or the Crystallography Open Database and relaxing it with the learned potential PET-OMat"}, "ground_state": {"method": "r²SCAN", "program": "dft", "energy_above_hull_meV_per_atom": 18, "magnetic_order": "none"}, "notes_on_the_results": {"notes": ["The plasma frequency is 6.66 eV in the ab plane and 3.20 along c, with a root mean square of 5.74. On their own k-mesh, these sums have 0.24 states per eV and atom at the Fermi level.", "The resistivity times λ is 9.68 × 10⁻¹⁶ Ω m² in the ab plane and 36.4 along c, with a harmonic mean of 12.8."]}, "run_times": {"this_property": ["r²SCAN single point with band energies (10 atoms, 400 k-points, bands at 72 k-points): 16 s on 4 vCPUs (AMD EPYC).", "r²SCAN single point with band energies, 6 runs (10 atoms, 400 k-points): from 11 s (bands at 165 k-points) to 41 s (bands at 1,169 k-points) on 16 vCPUs (AMD EPYC), summing to 1.9 min.", "BoltzTraP2, band interpolation and Boltzmann transport, 4 runs (10 atoms, 3 bands): from 9 s (72 irreducible k-points) to 13 s (1,169 irreducible k-points) on 4 vCPUs (Intel Xeon), summing to 43 s.", "Together these used 34 vCPU-minutes."]}}